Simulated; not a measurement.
{"formula": "CdZn3Se4", "space_group": "P-4m2", "property": "electronic permittivity and Born charges", "method": {"name": "HSE06 perturbation theory, with the ions held, on the structure from r²SCAN+rVV10", "program": "dft", "known_error": "In our tests of HSE06 on 19 crystals without moments, the electronic permittivity was typically 2% from the measured one, and at worst 35% too low."}, "notes": ["The indices and the reflectance, at normal incidence, hold well below the gap and above the vibrations, and the polarisability is by Clausius and Mossotti's relation. A single permittivity is a mean over directions, and the single index and the reflectance follow from the mean electronic permittivity. The principal indices are listed lowest first, and the birefringence is their spread.", "Tensors have x along a and y in the plane of a and b, and a Born tensor is that of the atom at its site's listed position, with a row for each direction of the field. An element's sites are numbered in the structure's order.", "The structure's stability wasn't tested in HSE06.", "The remaining notes are on the crystal's structure and ground state.", "The gap in r²SCAN+rVV10 is typically 20 to 30% too narrow, by our tests."], "values": {"electronic_permittivity": 6.08, "refractive_index": 2.47, "principal_refractive_indices": [2.462, 2.462, 2.475], "birefringence": 0.013, "reflectance_below_the_gap": 0.179, "electronic_polarisability_Å3_per_formula_unit": 28.6, "electronic_permittivity_tensor": [[6.06, 0, 0], [0, 6.06, 0], [0, 0, 6.13]], "born_charges_e": [{"site": "Cd", "mean": 2.16, "tensor": [[2.05, 0, 0], [0, 2.05, 0], [0, 0, 2.37]]}, {"site": "Zn1", "mean": 2.08, "tensor": [[2.1, 0, 0], [0, 2.1, 0], [0, 0, 2.04]]}, {"site": "Zn2", "mean": 2.07, "tensor": [[2.13, 0, 0], [0, 2.09, 0], [0, 0, 2.0]]}, {"site": "Se1", "mean": -2.1, "tensor": [[-2.16, 0, 0], [0, -1.95, 0], [0, 0, -2.19]]}, {"site": "Se2", "mean": -2.09, "tensor": [[-2.14, 0, 0], [0, -2.1, 0], [0, 0, -2.02]]}]}, "structure": {"cell": {"a": 4.051, "c": 11.604}, "sites": [["Cd", "1a", 0, 0, 0], ["Zn", "1d", 0, 0, 0.5], ["Zn", "2f", 0.5, 0.5, 0.2616], ["Se", "2g", 0, 0.5, 0.1432], ["Se", "2g", 0, 0.5, 0.6192]], "relaxed_in": "r²SCAN+rVV10", "starting_structure": "a calculated one from the Alexandria database"}, "ground_state": {"method": "r²SCAN+rVV10", "program": "dft", "energy_above_hull_meV_per_atom": 10, "magnetic_order": "none"}, "run_times": {"this_property": ["HSE06 single point (8 atoms, 32 k-points): 13 s on 16 vCPUs (AMD EPYC).", "HSE06 DFPT permittivity and Born charges with their ground state (8 atoms, 32 k-points, 400-point k-mesh for the field's response in a reduced basis, 32-point k-mesh for the exact exchange in that response): 21 min on 32 vCPUs (Intel Xeon).", "Together these used 11 vCPU-hours."]}}